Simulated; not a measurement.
{"formula": "Ba3Ga2HfO8", "space_group": "P-3m1", "property": "Bader charges", "method": {"name": "r²SCAN, with Bader's analysis of the density", "program": "our DFT code", "known_error": "In our tests on over 100 crystals, our DFT code's and VASP's mean charges of an element differed by 0.01 e in the median, and by about 0.3 e at most, in perchlorates, where our DFT code's match a calculation with all the electrons."}, "notes": ["Sites are numbered by element in the order of the structure's list, and are given only where an element's atoms differ by 0.05 e or more.", "A Bader charge is not an oxidation state: in a salt it's usually smaller, and in an alloy it also counts how the atoms share the space.", "Our own script averages the atoms' charges, and gives any maximum of the density on a bond between two like atoms of a non-metal or metalloid to those atoms.", "The values leave out spin–orbit coupling.", "The remaining notes are on the crystal's structure and ground state.", "The gap in r²SCAN is typically 20 to 30% too narrow, by our tests."], "values": {"mean_charges_e": {"Ba": 1.58, "Ga": 1.87, "Hf": 2.69, "O": -1.4}, "charges_of_unlike_sites_e": {"Ba1": 1.64, "Ba2": 1.56}, "mean_basin_volumes_Å3": {"Ba": 23.5, "Ga": 8.8, "Hf": 9.7, "O": 15.1}}, "structure": {"cell": {"a": 5.815, "c": 7.457}, "sites": [["Ba", "1a", 0, 0, 0], ["Ba", "2d", "1/3", "2/3", 0.3344], ["Ga", "2d", "1/3", "2/3", 0.7756], ["Hf", "1b", 0, 0, 0.5], ["O", "2d", "1/3", "2/3", 0.0127], ["O", "6i", 0.1654, 0.8346, 0.667]], "relaxed_in": "r²SCAN", "starting_structure": "a calculated one from the Alexandria database"}, "ground_state": {"method": "r²SCAN", "program": "our DFT code", "energy_above_hull_meV_per_atom": 47, "magnetic_order": "none"}, "run_times": {"this_property": ["Our DFT code, r²SCAN single point with Bader charges (14 atoms, 240 k-points): 16 s on 4 vCPUs (AMD EPYC)."]}}